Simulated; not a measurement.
{"formula": "Pb7SnTe8", "space_group": "Fm-3m", "property": "relaxed structure and formation energy", "method": {"name": "r²SCAN+rVV10", "program": "dft", "known_error": "On compounds with a large volume per atom in our tests, it missed measured formation enthalpies by 0.06 eV per atom and volumes by 1.7% on average. Its competing phases and elements may have used one too. Put on one zero, their energies agreed within 0.13 meV per atom in nine of ten, but about one magnetic run in fifty ended in another state."}, "notes": ["A learned potential took the relaxation's first steps, and DFT finished it. No distortion of lower symmetry was looked for, except any that an order of spins or orbitals brings, so the crystal may be unstable against one.", "The hull is built from a list of measured and predicted phases of these elements, in the same method. Most of those were relaxed by a learned potential and then loosely by DFT, which in a few left the potential's cell as it was.", "Without spin–orbit coupling, which lowers free atoms of Tl, Pb, Bi and Po, the cohesive energy is too high.", "A label such as Pb1 counts that element's sites, in the structure's order.", "The formation energy is relative to fcc Pb, grey Sn and trigonal Te.", "Our list of phases has no other structure of this formula, so none was compared.", "Without spin–orbit coupling, the gap in r²SCAN+rVV10 of a compound of Pb, Bi or Po can be far wider than the real one, as it is in PbTe and Bi₂Te₃.", "With spin–orbit coupling a gap in r²SCAN+rVV10 is usually too narrow, so it needn't be nearer the real one than the gap without."], "caution": "Some of these results are doubtful; see the notes after them.", "structure": {"cell": {"a": 12.943}, "sites": [["Pb", "4a", 0, 0, 0], ["Pb", "24d", 0, 0.25, 0.25], ["Sn", "4b", 0.5, 0.5, 0.5], ["Te", "8c", 0.25, 0.25, 0.25], ["Te", "24e", 0.2527, 0, 0]], "relaxed_in": "r²SCAN+rVV10", "before_relaxation": {"source": "an ordered model of a disordered alloy, made by putting other elements into a structure from the Materials Project or the Crystallography Open Database and relaxing it with the learned potential PET-OMat", "space_group": "Fm-3m", "cell": {"a": 13.109}, "sites": [["Pb", "4a", 0, 0, 0], ["Pb", "24d", 0, 0.25, 0.25], ["Sn", "4b", 0.5, 0.5, 0.5], ["Te", "8c", 0.25, 0.25, 0.25], ["Te", "24e", 0.2526, 0, 0]]}}, "values": {"formation_energy_eV_per_atom": -0.461, "energy_above_hull_meV_per_atom": 2, "cohesive_energy_eV_per_atom": 3.29, "band_gap_eV": 0.59, "density_g_per_cm3": 7.93, "volume_Å3_per_atom": 33.88, "magnetic_order": "none", "formation_energy_with_spin_orbit_eV_per_atom": -0.38, "band_gap_with_spin_orbit_eV": 0.0, "states_at_fermi_level_with_spin_orbit_per_eV_per_atom": null, "dimensions_of_bonding": 3, "is_polar": false, "nearest_neighbours_Å": {"Sn–Te": 3.2, "Pb–Te": 3.24}, "neighbours": {"Pb1": "6 Te at 3.27 Å [PbTe₆ octahedron]", "Pb2": "6 Te at 3.24 Å [PbTe₆ octahedron]", "Sn": "6 Te at 3.20 Å [SnTe₆ octahedron]", "Te1": "6 Pb at 3.24 Å", "Te2": "1 Sn at 3.20 Å and 5 Pb (4 at 3.24 and 1 at 3.27 Å)"}, "lowest_mixture_of_other_formulas": [{"formula": "PbTe", "space_group": "Fm-3m", "share_of_atoms": 0.875, "formation_energy_eV_per_atom": -0.489, "structure_is_from": "the Materials Project"}, {"formula": "SnTe", "space_group": "Fm-3m", "share_of_atoms": 0.125, "formation_energy_eV_per_atom": -0.283, "structure_is_from": "the Materials Project"}], "energy_above_that_mixture_meV_per_atom": 2}, "notes_on_the_results": {"notes": ["The values with spin–orbit coupling rest on a further run, with no atom moved. All the others leave it out. In our tests on four compounds of Pb, formation energies lay 0.12 eV per atom below measured enthalpies on average without the coupling, and 0.03 below with it. Its states at the Fermi level have no value with spin–orbit coupling, since the mesh of k-points doesn't resolve so few.", "Through its 6 Te, Pb1 shares edges with 12 Pb, and corners with 6 Sn. Through its 6 Te, Pb2 shares edges with 10 Pb and 2 Sn, and corners with 6 Pb (Pb–Te–Pb 179 to 180°). Through its 6 Te, Sn shares edges with 12 Pb, and corners with 6 Pb.", "No moments survive from a start with parallel spins.", "Whether the band gap is direct is left open, since the calculated cell is nearly 8 copies of a smaller one, whose bands it folds together.", "With spin–orbit coupling it has no gap, as the valence and conduction bands touch."]}, "run_times": {"relaxation_and_ground_state": ["The learned potential PET-MAD, first guess at the structure, which DFT may not use (16 atoms): 10 s on 4 vCPUs (Intel Xeon).", "r²SCAN+rVV10 single point, 3 runs (16 atoms): from 10 s (4×4×4 k-mesh) to 16 s (16 k-points, spin-polarised) on 4 vCPUs, summing to 40 s.", "r²SCAN+rVV10 relaxation (16 atoms, 4×4×4 k-mesh, 5 steps): 13 s on 16 vCPUs (AMD EPYC).", "r²SCAN+rVV10 single point with band energies (16 atoms, 4×4×4 k-mesh, bands at 20 k-points): 10 s on 16 vCPUs (AMD EPYC).", "r²SCAN+rVV10 single point with band energies (16 atoms, 4×4×4 k-mesh, bands at 2 k-points): 14 s on 4 vCPUs (AMD EPYC).", "r²SCAN+rVV10+SOC single point with band energies (16 atoms, 3×3×3 k-mesh, bands at 7 k-points): 14 s on 16 vCPUs (AMD EPYC).", "r²SCAN+rVV10+SOC single point with density of states (16 atoms, 4×4×4 k-mesh, 8×8×8 k-mesh for the density of states): 3.9 min on 16 vCPUs (AMD EPYC).", "Together these used 76 vCPU-minutes."]}}